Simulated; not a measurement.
{"formula": "BaFe2AsN2", "space_group": "P2_1/m", "property": "orbital make-up of the electronic states", "method": {"name": "r²SCAN, with Löwdin's projections of the states", "program": "our DFT code", "known_error": "In our tests on 61 crystals, our DFT code and VASP agreed within 0.05 eV on a centre and 1 point on a share nine times in ten, but another choice of orbitals often changes a share by 10 to 60% of itself, and typically moves a centre by 0.1 eV, or by 0.3 for an early metal's d and 0.7 for a metal's p."}, "notes": ["Our DFT code projects the states on free atoms' orbitals, made orthogonal by Löwdin's method, and our own script averages over energy, so counts and shares are approximate.", "A shell's centre is the mean energy of the middle 80% of its filled states, over all its element's atoms, and its marks are the means around their 10% and 90% points. Its count includes its share of the bonds, so a formally empty shell has one too.", "What a shell has below the lowest energy that is counted, as in the 2s bands of N, O and F, is left out, so its count can be short.", "Energies are from the Fermi level, and states are counted down to −12 eV, or −17 for Ba 5p and As 4s. A shell may have gaps between its marks, so its centre is a mean and needn't be a level. Weight in a distant band can pull a mark far out, and the centre too.", "Densities of states are of both spins, and are converged to about 5%, except beside narrow peaks and in dips. Those at the Fermi level are averaged over about 0.1 eV, so beside a steep edge they take in its tail.", "The rest of the states lies in shells that aren't named, such as most elements' outer s, or in no orbital, as between the atoms. Most metals' empty p shells aren't projected on, so their neighbours' counts and shares take in part of that weight.", "The empty d shell of Ba is projected on for the shares, and not for the counts.", "The d shell of Ba is wide enough to take in part of the neighbours' states, so its weight at the Fermi level can be too high.", "These states are calculated without spin–orbit coupling, which would split Ba 5p.", "The remaining notes are on the crystal's structure and ground state.", "r²SCAN can give a metal moments that are too large, or that the real one lacks, and can choose the wrong order."], "caution": "The crystal's structure or ground state is in some doubt; see the notes after the results.", "values": {"filled_shells": {"Ba 5p": {"electrons_per_atom": 6.0, "centre_eV": -13.34, "lower_mark_eV": -13.9, "upper_mark_eV": -12.9}, "Fe 3d": {"electrons_per_atom": 6.5, "centre_eV": -3.27, "lower_mark_eV": -5.5, "upper_mark_eV": -1.0}, "As 4s": {"electrons_per_atom": 1.7, "centre_eV": -11.55, "lower_mark_eV": -12.2, "upper_mark_eV": -7.5}, "As 4p": {"electrons_per_atom": 3.9, "centre_eV": -3.47, "lower_mark_eV": -5.3, "upper_mark_eV": -1.2}, "N 2p": {"electrons_per_atom": 4.1, "centre_eV": -4.08, "lower_mark_eV": -5.5, "upper_mark_eV": -1.5}}, "states_at_the_fermi_level_per_eV_per_atom": 0.35, "mean_states_per_eV_per_atom_in_ranges_from_the_fermi_level": {"−1.5 to 0 eV": 0.53, "−0.3 to 0 eV": 0.2, "0 to 0.3 eV": 0.54, "0 to 1.5 eV": 0.55}, "shares_at_the_fermi_level_percent": {"Fe 3d": 49, "N 2p": 27, "As 4p": 13, "Ba 5d": 6, "the rest": 5}, "states_at_the_fermi_level_per_eV_per_atom_of_its_element": {"Ba 5d": 0.14, "Fe 3d": 0.52, "As 4s": 0.007, "As 4p": 0.28, "N 2p": 0.28}}, "structure": {"cell": {"a": 6.422, "b": 4.931, "c": 7.344, "beta": 110.5}, "sites": [["Ba", "2e", 0.1797, 0.25, 0.3493], ["Fe", "4f", 0.3608, 0.5001, 0.8096], ["As", "2e", 0.7016, 0.25, 0.9332], ["N", "2e", 0.1565, 0.25, 0.722], ["N", "2e", 0.6182, 0.25, 0.3533]], "relaxed_in": "r²SCAN", "starting_structure": "a calculated one from the Alexandria database"}, "ground_state": {"method": "r²SCAN", "program": "our DFT code", "energy_above_hull_meV_per_atom": 72, "magnetic_order": "antiferromagnetic"}, "notes_on_the_results": {"notes": ["Within 1.5 eV of the Fermi level the density of states, per eV and atom and averaged over about 0.1 eV, is highest (1.09) at −1.00 eV. It stays above half of that from −1.53 to −0.83 eV, which reaches beyond those 1.5 eV. Within 1.5 eV of the Fermi level it is lowest (0.11) at −0.35 eV.", "The remaining notes are on the crystal's structure and ground state.", "Without a U, r²SCAN may turn an insulating nitride with moments into a metal: in our tests HSE06 opened a gap of over 0.3 eV in 12 of 40 such metals."]}, "run_times": {"this_property": ["Our DFT code, r²SCAN single point with density of states, 2 runs (24 atoms, 126 k-points, 715-point k-mesh for the density of states, spin-polarised): 2.9 min each on 16 vCPUs (AMD EPYC).", "Of these, the runs added for the analysis of the shells (methods run: r²SCAN) used 46 vCPU-minutes.", "Of these, the runs added for the analysis of the Fermi level (methods run: r²SCAN) used 46 vCPU-minutes.", "A calculation may also rest on runs that weren't added for it."]}}